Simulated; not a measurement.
{"formula": "La4Ga3", "space_group": "R-3m", "property": "Bader charges", "method": {"name": "r²SCAN, with Bader's analysis of the density", "program": "our DFT code", "known_error": "In our tests on over 100 crystals, our DFT code's and VASP's mean charges of an element differed by 0.01 e in the median, and by about 0.3 e at most, in perchlorates, where our DFT code's match a calculation with all the electrons."}, "notes": ["Sites are numbered by element in the order of the structure's list, and are given only where an element's atoms differ by 0.05 e or more.", "A Bader charge is not an oxidation state: in a salt it's usually smaller, and in an alloy it also counts how the atoms share the space.", "Our own script averages the atoms' charges, and gives any maximum of the density on a bond between two like atoms of a non-metal or metalloid to those atoms.", "Electrons between the atoms, as in an electride, count as an atom's unless the density has a maximum there."], "values": {"mean_charges_e": {"La": 1.09, "Ga": -1.46}, "charges_of_unlike_sites_e": {"La1": 1.03, "La2": 1.16, "Ga1": -1.1, "Ga2": -1.64}, "mean_basin_volumes_Å3": {"La": 27.6, "Ga": 32.2}}, "structure": {"cell": {"a": 5.286, "c": 25.664}, "sites": [["La", "6c", 0, 0, 0.1265], ["La", "6c", 0, 0, 0.3785], ["Ga", "3a", 0, 0, 0], ["Ga", "6c", 0, 0, 0.2485]], "relaxed_in": "r²SCAN", "starting_structure": "a calculated one from the Alexandria database"}, "ground_state": {"method": "r²SCAN", "program": "our DFT code", "energy_above_hull_meV_per_atom": 111, "magnetic_order": "none"}, "run_times": {"this_property": ["Our DFT code, r²SCAN single point with Bader charges (7 atoms, 500 k-points): 41 s on 4 vCPUs (Intel Xeon)."]}}